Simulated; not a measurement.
{"formula": "Ca2MnPaO6", "space_group": "P2_1/c", "property": "refractive index and optical absorption", "method": {"name": "r²SCAN+U by independent particles, moved to HSE06's gap, without excitons, local fields, phonons or spin–orbit coupling", "program": "dft", "known_error": "We have no test on magnets, and in our tests on 54 other crystals with direct gaps over 1.2 eV, it missed the refractive index measured below the gap by 3% on average."}, "notes": ["In a magnet one shift for all transitions is crude, and those within an ion's own shell, which colour many such crystals, are missing. If p, d or f levels of Pa form a band edge, spin–orbit coupling mixes them, which can brighten a weak or forbidden transition, though not one that parity forbids, and can shrink the spread between polarisations. r²SCAN+U misplaces the f levels of Pa, so the transitions from or to them are unreliable.", "Spin–orbit coupling, which is left out, narrows the band gap by an estimated 0.06 eV, and may move the onsets by as much.", "The onsets share the error of HSE06's gap. In our tests on 44 magnetic insulators of 3d metals, HSE06 missed the measured gap, mostly an edge of absorption, by 0.7 eV on average, and was usually too wide.", "The remaining notes are on the crystal's structure and ground state.", "Few compounds of Pa have been made, so a missing competing phase is likelier than usual.", "In our tests on oxides, the gap in r²SCAN with a U missed measured ones by 0.5 eV on average, and was about as often too wide as too narrow.", "r²SCAN+U can choose the wrong magnetic order, or give one to a crystal that really has none."], "values": {"refractive_index_at_long_wavelengths": 2.01, "electronic_permittivity": 4.04, "refractive_index_at_589_nm": 2.06, "refractive_index_at_589_nm_by_polarisation": {"at 54° from c": 1.99, "along b": 2.08, "at 24° from a": 2.1}, "birefringence_at_long_wavelengths": 0.1, "birefringence_at_589_nm": 0.116, "abbe_number": 29, "onset_of_direct_absorption_at_1_per_μm_eV": 3.65, "onset_above_band_gap_eV": 0.17, "onset_of_direct_absorption_at_10_per_μm_eV": 4.58, "direct_absorption_at_589_nm_per_μm": 0, "efficiency_of_an_ideal_solar_cell_0.5_μm_thick_by_direct_absorption_percent": 0.5}, "structure": {"cell": {"a": 5.54, "b": 5.639, "c": 9.819, "beta": 119.94}, "sites": [["Ca", "4e", 0.2058, 0.0521, 0.7398], ["Mn", "2a", 0, 0, 0], ["Pa", "2d", 0.5, 0, 0.5], ["O", "4e", 0.133, 0.2245, 0.4419], ["O", "4e", 0.1969, 0.6996, 0.4266], ["O", "4e", 0.3931, 0.0526, 0.2667]], "relaxed_in": "r²SCAN+U (U = 1.7 eV on Mn)", "starting_structure": "a calculated one from the Alexandria database"}, "ground_state": {"method": "r²SCAN+U", "program": "dft", "energy_above_hull_meV_per_atom": 61, "magnetic_order": "antiferromagnetic"}, "notes_on_the_results": {"notes": ["Every transition is moved up by 1.44 eV, which makes the least direct gap 3.62 eV, as in HSE06. The band gap in HSE06 is 3.48 eV, and without phonons nothing is absorbed between the two.", "The transition across r²SCAN+U's least direct gap is weak: its Kane energy 2|p|²/m is 0.04 eV, as a mean over polarisations. That is summed over the 2 transitions within about 0.03 eV of the lowest. The first transition at that point whose mean Kane energy is 1 eV or more lies 2.64 eV higher.", "Some polarisation reaches 1 per μm at 3.62 eV, and at 4.68 eV all of them do, a spread of 1.06 eV. The first polarisation lies at 36° from b and the last perpendicular to the ab plane, 63° apart. In between, the strongest absorption falls back to 1.4 per μm, at 3.88 eV.", "Up to 11 eV, the mean ε₂, smoothed by 0.1 eV, has peaks of 2.3 at 4.7 eV, 4.7 at 6.6 eV and 4.9 at 9.5 eV."]}, "run_times": {"this_property": ["HSE06 single point with band energies (40 atoms, 18 k-points, bands at 7 k-points, spin-polarised): 19 min on 32 vCPUs (Intel Xeon).", "r²SCAN+U single point with independent-particle optics, 2 runs (40 atoms, 80 k-points, spin-polarised): 63 s (1 k-point for the optics, 164 empty bands) and 2.0 h (224 empty bands, k·p interpolation between the k-points) on 16 vCPUs.", "Together these used 42 vCPU-hours."]}}